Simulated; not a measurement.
{"formula": "Mn3(PO4)2", "space_group": "P2_1/c", "property": "band gap", "method": {"name": "HSE06, without phonons or spin–orbit coupling", "program": "dft"}, "notes": ["Excitations within a partly filled d shell can absorb light far below this gap.", "Coordinates of k are in the reciprocal axes of the conventional cell.", "The remaining notes are on the crystal's structure and ground state.", "A crystal with this formula and space group has been made, but this one began from another, predicted structure, and needn't have the same arrangement of atoms.", "r²SCAN+U can choose the wrong magnetic order, or give one to a crystal that really has none."], "structure": {"cell": {"a": 6.191, "b": 4.895, "c": 10.6, "beta": 90.6}, "sites": [["Mn", "2a", 0, 0, 0], ["Mn", "4e", 0.2658, 0.0134, 0.7174], ["P", "4e", 0.239, 0.5684, 0.8987], ["O", "4e", 0.0364, 0.7167, 0.8387], ["O", "4e", 0.22, 0.2431, 0.3925], ["O", "4e", 0.2476, 0.6757, 0.0352], ["O", "4e", 0.4274, 0.6748, 0.8192]], "relaxed_in": "r²SCAN+U (U = 1.7 eV on Mn)", "starting_structure": "a calculated one from the Materials Project"}, "values": {"band_gap_eV": 4.67, "gap_type": "indirect", "valence_top_at": "zone-boundary point k = (0.5, 0.5, 0)", "conduction_bottom_at": "Γ", "least_direct_gap_eV": 4.89, "least_direct_gap_at": "Γ", "sizes_of_the_largest_moments_within_atomic_spheres_μB": {"Mn": 4.29}}, "ground_state": {"method": "r²SCAN+U", "program": "dft", "energy_above_hull_meV_per_atom": 0, "band_gap_eV": 3.62, "magnetic_order": "antiferromagnetic"}, "notes_on_the_results": {"on_the_method": {"known_error": "We have no test on such salts of divalent manganese, and in our tests on ten ionic halides without moments, to which it gave 4 to 6 eV, HSE06 was 1.1 to 2.6 eV narrower than the measured band gap."}}, "run_times": {"this_property": ["HSE06 single point with band energies (26 atoms, 18 k-points, bands at 6 k-points, spin-polarised): 76 s on 16 vCPUs (Intel Xeon)."]}}